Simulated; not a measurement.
{"formula": "Li3Y(BO3)2", "space_group": "P2_1/c", "property": "lattice thermal conductivity", "of": {"temperature_K": 600}, "method": {"name": "the phonons' Boltzmann equation with three-phonon, four-phonon and isotope scattering, and wave-like tunnelling between branches, on forces from r²SCAN", "program": "The DFT code, phono3py 4.13 and FourPhonon 1.3, with our own scripts for the force constants", "known_error": "In our test of r²SCAN near 300 K on 7 crystals with such strongly damped phonons, it was typically a factor of 1.4 from the measured value, and mostly too low."}, "notes": ["The crystal is taken as perfectly ordered, and any mixing of its elements on one kind of site, as in a solid solution, would usually lower the conductivity, and greatly if their masses differ widely.", "The conductivity is a mean over directions, for the perfect lattice as it is at 0 K, whether or not that survives to this temperature.", "The force constants were fitted to the forces in 70 randomly displaced supercells, with Born charges found by perturbation theory with r²SCAN.", "The strongest bonds set the cubic forces' share, which says little of a loosely held atom.", "The carriers' medians are weighted by the heat that each mode carries, and that of the free path needn't be the product of the other two. These medians follow whichever modes still carry the heat, so more scattering can raise them.", "Branches are counted from the lowest at each wavevector.", "The phonons' mesh has 105 wavevectors, and a listed mode's share of the heat is that of all its equivalent wavevectors together. The modes nearest Γ also stand for the longer waves that the mesh misses, so their shares, and those of the lowest frequencies, depend on the mesh.", "Tunnelling between branches is in the conductivity, and is left out of the shares of the heat and of the medians.", "An element's sites are numbered in the order in which the structure lists them.", "Wavevectors q are in the reciprocal axes of the conventional cell.", "The remaining notes are on the crystal's structure and ground state.", "The gap in r²SCAN is typically 20 to 30% too narrow, by our tests."], "caution": "Some of these results are doubtful; see the notes after them.", "values": {"conductivity_W_per_m_K": 2.0, "conductivity_by_axis_W_per_m_K": {"a": 2.3, "b": 1.7, "c": 1.9}, "isotopically_pure_conductivity_W_per_m_K": 2.0, "conductivity_in_100_nm_grains_W_per_m_K": 1.8, "conductivity_by_axis_within_one_100_nm_grain_W_per_m_K": {"a": 2.1, "b": 1.6, "c": 1.8}, "frequency_below_which_heat_is_carried_in_100_nm_grains_cm-1": {"50%": 69, "90%": 202}, "percent_of_heat_by_the_lowest_three_branches_in_100_nm_grains": 71, "lattice_thermal_diffusivity_mm2_per_s": 0.57, "isochoric_heat_capacity_MJ_per_m3_K": 3.47, "heat_carriers": {"median_free_path_nm": 9.4, "median_speed_km_per_s": 3.4, "median_lifetime_ps": 2.6, "percent_of_heat_capacity_that_carries_half_the_heat": 0.48}, "frequency_below_which_heat_is_carried_cm-1": {"50%": 65, "90%": 184}, "percent_of_heat_by_frequency_cm-1": {"0 to 50": 32, "50 to 100": 45, "100 to 150": 9, "150 to 200": 5, "200 to 250": 2, "250 to 300": 2, "over 300": 5}, "percent_of_heat_by_branch": {"1": 30, "2": 27, "3": 18, "4": 3, "5": 2, "6": 2, "7 to 144": 19}, "modes_that_carry_the_most_heat": [{"branch": 1, "at": "q = (1/5, 1/7, 0)", "equivalent_wavevectors": 4, "frequency_cm-1": 37, "speed_km_per_s": 3.2, "lifetime_ps": 13, "percent_of_heat": 5.2}, {"branch": 3, "at": "q = (0, 1/7, 0)", "equivalent_wavevectors": 2, "frequency_cm-1": 46, "speed_km_per_s": 5.9, "lifetime_ps": 7.0, "percent_of_heat": 4.5}, {"branch": 2, "at": "q = (1/5, 1/7, 0)", "equivalent_wavevectors": 4, "frequency_cm-1": 46, "speed_km_per_s": 4.0, "lifetime_ps": 5.9, "percent_of_heat": 3.6}, {"branch": 2, "at": "q = (1/5, 0, 0)", "equivalent_wavevectors": 2, "frequency_cm-1": 37, "speed_km_per_s": 4.1, "lifetime_ps": 8.9, "percent_of_heat": 3.5}, {"branch": 3, "at": "q = (1/5, 0, 0)", "equivalent_wavevectors": 2, "frequency_cm-1": 60, "speed_km_per_s": 6.6, "lifetime_ps": 3.4, "percent_of_heat": 3.4}, {"branch": 2, "at": "q = (0, 1/7, 0)", "equivalent_wavevectors": 2, "frequency_cm-1": 28, "speed_km_per_s": 3.8, "lifetime_ps": 9.3, "percent_of_heat": 2.5}, {"branch": 1, "at": "q = (0, 1/7, 0)", "equivalent_wavevectors": 2, "frequency_cm-1": 28, "speed_km_per_s": 3.7, "lifetime_ps": 8.7, "percent_of_heat": 2.3}, {"branch": 3, "at": "q = (1/5, 0, −1/3)", "equivalent_wavevectors": 2, "frequency_cm-1": 82, "speed_km_per_s": 5.5, "lifetime_ps": 2.3, "percent_of_heat": 2.2}], "heat_capacity_weighted_anharmonic_linewidth_percent_of_frequency": 5.2, "cubic_forces_at_classical_thermal_displacements_percent_of_harmonic": 20, "four_phonon_percent_of_heat_carrying_phonons_scattering": 15, "tunnelling_percent_of_conductivity": 40}, "structure": {"cell": {"a": 8.618, "b": 6.38, "c": 9.989, "beta": 116.78}, "sites": [["Li", "4e", 0.1027, 0.2452, 0.4791], ["Li", "4e", 0.2065, 0.56, 0.1666], ["Li", "4e", 0.3356, 0.7209, 0.5403], ["Y", "4e", 0.3186, 0.0268, 0.3008], ["B", "4e", 0.0401, 0.6621, 0.8208], ["B", "4e", 0.4457, 0.1708, 0.1075], ["O", "4e", 0.0927, 0.7084, 0.7119], ["O", "4e", 0.121, 0.2107, 0.6921], ["O", "4e", 0.1629, 0.5573, 0.9467], ["O", "4e", 0.2941, 0.0612, 0.0604], ["O", "4e", 0.4431, 0.6781, 0.2405], ["O", "4e", 0.4889, 0.2123, 0.5142]], "relaxed_in": "r²SCAN", "starting_structure": "a calculated one from the Materials Cloud three-dimensional crystals database, as copied in the data set Massive Atomic Diversity"}, "ground_state": {"method": "r²SCAN", "program": "dft", "energy_above_hull_meV_per_atom": 0, "magnetic_order": "none"}, "notes_on_the_results": {"notes": ["The conductivity would be 12% higher without four-phonon scattering, and unchanged in the relaxation-time approximation.", "Our own correction for the longest sound waves, which phono3py's mesh samples poorly, gives 11% of the conductivity.", "The grains' walls are taken to scatter every phonon. The conductivity in grains includes 0.79 W/(m K) of tunnelling, which was calculated again with the walls' scattering added to the modes' widths. The values by axis within one grain include tunnelling.", "Tunnelling isn't calculated again for the mean values without four-phonon scattering and with one isotope of each element, but is held at 0.79 W/(m K).", "By the fitted force constants, the lowest optical mode at Γ is 89 cm⁻¹, with 50% of its kinetic energy on Y and 37% on O (13% on O2); and the lowest mode of the waves that double the cell, at q = (0, 0, 1/2), is 68 cm⁻¹, moving the atoms mostly along b, with 42% of its kinetic energy on Y and 41% on O. A mode can be low because its atoms are heavy, so these shares needn't show which atom is held most loosely.", "At 600 K its phonons are strongly damped. Heat then also shifts their frequencies, which is left out, and can change the value by a third or more.", "A separate calculation of its harmonic spectrum, by frozen waves, found no imaginary mode at its own wavevectors."]}, "run_times": {"this_property": ["Drawing of randomly displaced supercells: 10 s on 4 vCPUs (AMD EPYC).", "r²SCAN single point, 74 runs: from 8 s (240 atoms, 1 k-point) to 60 s (240 atoms, 4 k-points) on 16 vCPUs, summing to 31 min.", "r²SCAN DFPT permittivity and Born charges with their ground state (48 atoms, 24 k-points, further k-points of its own for the field's response): 32 s on 16 vCPUs (Intel Xeon).", "phono3py and FourPhonon, phonon Boltzmann transport with three-phonon scattering and randomly sampled four-phonon processes, after a fit of force constants to given forces (48 atoms, 105 three-phonon q-points): 16 min on 16 vCPUs (AMD EPYC).", "Together these used 12 vCPU-hours."]}}